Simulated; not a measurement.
{"property": "formation energy and charge levels of a defect in a 2D semiconductor or insulator", "host": "monolayer MoS₂ (2H) under 4% biaxial tension", "formula": "MoS2", "defect": "the atoms of O₂ on a site of S", "symbol": "O₂_S", "series": ["Groups on a site of S, in monolayer MoS₂ under 4% biaxial tension, with what is put in changing", "O₂_S in monolayer MoS₂, with the biaxial strain changing"], "method": "Plane-wave PAW DFT in our DFT code, on a free-standing monolayer that repeats only in its plane, with no symmetry and no vibrations. r²SCAN+rVV10 made 98 rough relaxations in a cell of 48 sites at one k-point, from different sites, remade bonds, random moves and net spins, and from the lowest neutral shapes among 120 relaxations in a learned potential. The search had no starts from the learned potential PET-MAD. In 3,051 other cases its starts gave a neutral form over 0.1 eV (4% of a typical gap) below the other first starts' in 1.0%, and such a form of another defect in 2.4%. That test covered only neutral states. r²SCAN+rVV10 relaxed the lowest few at each charge in the main cell of 108 sites at Γ, and HSE06, which has no dispersion here, relaxed the lowest few of those, and each charge's shape at the next. r²SCAN+rVV10 also tried HSE06's lowest. rev-vdW-DF2 relaxed only r²SCAN+rVV10's lowest, or failing that HSE06's. Each of these three functionals has its own lattice, which is strained and held. Forces were brought under 0.025 eV/Å. The charges from −2 to +2 were tried. The screened hybrid is a single point on HSE06's structure. It is r²SCAN with a share of exact exchange that follows the sheet's calculated screening, from 5% at short range to 100% at long range. Spin–orbit coupling is only in the values that name it, which are single points with any moment along the normal. Each listed charge's lowest state in the main cell was tested by our DFT code's search for lower electronic states. A charged cell is corrected to a lone defect by our own form of the dielectric-slab correction (after Komsa and others, Phys. Rev. X 4, 031044), with r²SCAN+rVV10's static polarisabilities and the far atoms' potentials.", "lab_check_and_known_error": "This kind missed its lab check for levels, sites and ionisation energies, and passed it for the type of doping. The levels were measured by tunnelling in Mo and W dichalcogenides on substrates, while these sheets are free, and are themselves uncertain by 0.1 to 0.35 eV. With spin–orbit shifts added, HSE06's one-electron levels missed 21 measured depths by 0.30 eV on average (14% of the gap, against a mark of 10%), mostly by being shallower, and ordered 87% of clearly different pairs rightly. Its charge transition levels missed 12 by 0.29 eV (15%), the screened hybrid's by 0.27 (14%), and both ordered only 55% rightly. HSE06 had the measured type of doping in 24 of 26 cases, and the site, shape or spin in 10 of 14, some of them measured on thicker crystals, and two hosts' ionisation energies missed by 3% on average. Before doubtful measurements were set aside those were 25 of 29, 10 of 15 and, for three hosts, 6%. No formation energy was checked against a measurement. In r²SCAN+rVV10, and mostly in Mo and W dichalcogenides, a cell about twice as large moved formation energies and levels by 0.02 eV on average (under 1% of the mean energy or gap), though a shallow carrier's can move by 0.2. In that functional VASP repeated 49 formation energies to 0.02 eV on average (0.7% of their mean size), and 99 levels to under 0.01 eV (0.3% of the gap). In 59 cases from across this kind, a search with three times the starts found an HSE06 state that was over 0.1 eV lower (4% of a typical gap) at 10 of 195 charges, by up to 0.85 eV, though at none in a Mo or W dichalcogenide.", "definitions": "A defect counts as named while its guests stay near their sites and no other atom leaves its own by most of a bond. Other defects of the same atoms, such as swaps, weren't searched in full. Charge transition levels are thermodynamic, between the lowest shapes and spins found at each charge, and include the weakly screened energy of charging a sheet in vacuum. Of the band gaps, only the screened hybrid's and G₀W₀'s have that energy too, so a level just beyond another method's edge (a negative depth) can be inside a free sheet's gap. The screened hybrid's depths can be a few tenths of an eV too large, as its gap is mostly wider than G₀W₀'s and lacks spin–orbit coupling. A substrate or a dielectric would narrow the gap, and make donors and acceptors shallower. A carrier spreads over the cell if its mean weight on the outer half of the atoms is over 60% of that on all. A charge that is only such a carrier isn't counted, and a method that doesn't hold a charge has no value for its levels. A defect that is positive at mid-gap acts as a donor, and one that is negative as an acceptor, while a neutral one may still be a deep trap. There two charges are given where a level lies within 0.1 eV, and a neutral defect's spread carrier counts as given up. The screening length is 2π times the in-plane polarisability. One-electron levels are Kohn–Sham eigenvalues above that method's valence band, aligned by the far atoms with no charge correction. They're among the ten bands on either side of the last filled one, less those that spread over the cell. Without spin or spin–orbit coupling each holds two electrons. HSE06's solid reservoirs have r²SCAN+rVV10's cells, which are scaled to its own minimum unless they hold layers, chains or molecules. In a limit that is rich in one of the host's elements, the monolayer sets the other's, and no further compound is considered. A method in which the monolayer is unstable against its elements has no such limits. Heights count from the bent sheet, and nearest atoms are in Å from the defect's middle, with z along the normal. Moments are Hirshfeld's. A small v is a vacancy.", "notes": ["In r²SCAN+rVV10 the level to the charge +2 lies well inside the valence band, and isn't listed.", "At the charge +1, r²SCAN+rVV10 didn't hold a further hole at the defect.", "At the charge -1, r²SCAN+rVV10 didn't hold a further electron at the defect.", "At the charge -2, r²SCAN+rVV10 didn't hold a further electron at the defect."], "host_values": {"lattice_constants_Å": {"HSE06": [3.276], "r²SCAN+rVV10": [3.299], "rev-vdW-DF2": [3.297]}, "bonds_in_HSE06_Å": {"Mo–S": [2.42]}, "band_gap_eV": {"HSE06": 1.29, "screened hybrid": 1.76, "r²SCAN+rVV10": 0.88, "rev-vdW-DF2": 0.9, "r²SCAN+rVV10 with spin–orbit coupling": 0.88}, "valence_band_from_the_vacuum_eV": {"HSE06": -6.16, "screened hybrid": -6.36, "r²SCAN+rVV10": -5.9, "rev-vdW-DF2": -5.94, "r²SCAN+rVV10 with spin–orbit coupling": -5.9}, "static_screening_length_in_r²SCAN+rVV10_Å": 46.4, "formation_energy_eV_per_formula_unit": {"HSE06": -2.77, "r²SCAN+rVV10": -2.63, "rev-vdW-DF2": -2.54}}, "formation_energy_when_neutral_eV": {"from O₂ gas and α-S": {"HSE06": -0.91, "r²SCAN+rVV10": -1.45, "rev-vdW-DF2": -1.54}, "on the two limits": "They are lower bounds, since a guest's own compounds with the host's elements may form first, which can raise them by several eV.", "Mo-rich, with O from O₂ gas": {"HSE06": -2.29, "r²SCAN+rVV10": -2.77, "rev-vdW-DF2": -2.81}, "S-rich, with O from O₂ gas": {"HSE06": -0.91, "r²SCAN+rVV10": -1.45, "rev-vdW-DF2": -1.54}}, "charge_with_the_Fermi_level_at_mid_gap": {"HSE06": "0", "screened hybrid": "0", "r²SCAN+rVV10": "0", "rev-vdW-DF2": "0"}, "charges_stable_within_the_gap": {"HSE06": [0], "screened hybrid": [0]}, "charge_transition_levels": [], "agreement_of_the_methods": "HSE06, r²SCAN+rVV10 and rev-vdW-DF2 agree on the sign of the formation energy from the elements, and span 0.63 eV, or 41% of the largest. HSE06, screened hybrid, r²SCAN+rVV10 and rev-vdW-DF2 agree on its charge at mid-gap.", "states": [{"charge": 0, "method": "HSE06", "net_spin_μB": 0, "structure": "One O lies 0.49 Å inwards from a site of S, with 3 Mo at 2.07 Å. One O lies 1.36 Å beyond the sheet's outer plane of atoms, in line with a site of S along the normal, with 1 S at 1.46 Å.", "Bader_charges_e": ["O -1.08", "O -1.25"], "one_electron_levels_in_the_gap_eV": {"HSE06": [], "r²SCAN+rVV10 with spin–orbit coupling": []}, "nearest_atoms": ["O -0.80 -1.39 0.96", "O 0.80 1.39 2.82", "S 0.81 1.40 1.36", "Mo -0.81 -3.18 -0.08", "Mo 0.75 -0.52 -0.10", "Mo -2.36 -0.48 -0.08", "S -0.82 -1.40 -1.71", "S 2.39 -1.38 1.47", "S -2.40 1.40 1.47", "S -4.00 -1.37 1.47", "S 0.79 -4.15 1.47", "S -2.40 -4.16 1.47", "Mo -0.84 2.40 -0.06", "Mo 2.51 2.41 -0.04", "S 4.10 1.46 1.50", "S -0.81 4.27 1.48", "S 2.47 4.28 1.49"]}], "lowest_neutral_shapes_of_the_search": [{"method": "r²SCAN+rVV10, roughly, in the small cell", "above_the_lowest_eV": 0.0, "net_spin_μB": 0, "structure": "One O lies 0.49 Å inwards from a site of S, with 3 Mo at 2.08 (×2) and 2.10 Å. One O lies 1.38 Å beyond the sheet's outer plane of atoms, in line with a site of S along the normal, with 1 S at 1.47 Å."}, {"method": "r²SCAN+rVV10, roughly, in the small cell", "above_the_lowest_eV": 0.49, "net_spin_μB": 0, "structure": "One O lies 0.49 Å inwards and 0.15 Å sideways from a site of S, with 3 Mo at 2.04 (×2) and 2.11 Å. One O lies 0.32 Å beyond the sheet's outer plane of atoms, with 1 S at 1.58 Å and 1 Mo at 2.07 Å. Of the host's atoms, these have drawn apart: Mo–S from 2.44 to 3.12 Å."}, {"method": "r²SCAN+rVV10, roughly, in the small cell", "above_the_lowest_eV": 0.68, "net_spin_μB": 0, "structure": "One O lies 0.47 Å inwards and 0.25 Å sideways from a site of S, with 3 Mo at 1.98, 2.23 and 2.25 Å. One O lies 0.13 Å from the sheet's middle plane, in a hollow, with 3 Mo at 1.95 (×2) and 1.99 Å."}, {"method": "r²SCAN+rVV10, roughly, in the small cell", "above_the_lowest_eV": 1.94, "net_spin_μB": 0, "structure": "One O lies 0.22 Å inwards and 0.61 Å sideways from a site of S, with 1 O at 1.43 Å and 2 Mo at 2.13 Å. From it, that site's other neighbours are 1 Mo at 2.91 Å. One O lies 0.12 Å outwards and 0.77 Å sideways from a site of S, with 1 O at 1.43 Å and 1 Mo at 2.02 Å."}], "run_times": ["r²SCAN+rVV10 single point in our DFT code (48 atoms): 20 s on 4 vCPUs (AMD EPYC).", "r²SCAN+rVV10 rough relaxations of the search, up to eight in turn, in our DFT code, 18 runs (49 atoms): 76 to 1,296 s each on 4 vCPUs (AMD EPYC 9755).", "relaxations with a learned potential, and not DFT (49 atoms): 3 s on one shared H100.", "r²SCAN+rVV10 single point in our DFT code, 3 runs (108 to 109 atoms): 31 to 69 s each on 16 vCPUs (AMD EPYC, Intel Xeon 6975P-C).", "r²SCAN+rVV10 relaxation in our DFT code, 15 runs (109 atoms): 79 to 591 s each on 16 vCPUs (AMD EPYC 9755, Intel Xeon 6975P-C).", "HSE06 single point in our DFT code (108 atoms): 15 s on one H200.", "HSE06 relaxation in our DFT code (109 atoms): 15 s on one H100.", "HSE06 search for a lower electronic state in our DFT code (109 atoms): 54 s on one H100.", "r²SCAN+rVV10 search for a lower electronic state in our DFT code (109 atoms): 616 s on 16 vCPUs (AMD EPYC 9755).", "screened hybrid single point in our DFT code (108 atoms): 25 s on one H200.", "screened hybrid single point with a search for a lower electronic state in our DFT code (109 atoms): 50 s on one H100.", "rev-vdW-DF2 single point in our DFT code (108 atoms): 54 s on 16 vCPUs (Intel Xeon).", "rev-vdW-DF2 relaxation with a search for a lower electronic state in our DFT code (109 atoms): 108 s on 16 vCPUs (AMD EPYC 9755).", "r²SCAN+rVV10 spin–orbit single point in our DFT code (108 atoms): 10 s on one H200.", "r²SCAN+rVV10 spin–orbit single point with a search for a lower electronic state in our DFT code (109 atoms): 32 s on one H100."]}